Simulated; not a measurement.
{"formula": "Cs2AgSe6", "space_group": "P-1", "property": "Bader charges", "method": {"name": "r²SCAN+rVV10, with Bader's analysis of the density", "program": "our DFT code", "known_error": "In our tests on over 100 crystals, our DFT code's and VASP's mean charges of an element differed by 0.01 e in the median, and by about 0.3 e at most, in perchlorates, where our DFT code's match a calculation with all the electrons."}, "notes": ["Sites are numbered by element in the order of the structure's list, and are given only where an element's atoms differ by 0.05 e or more.", "A Bader charge is not an oxidation state: in a salt it's usually smaller, and in an alloy it also counts how the atoms share the space.", "Our own script averages the atoms' charges, and gives any maximum of the density on a bond between two like atoms of a non-metal or metalloid to those atoms.", "Electrons between the atoms, as in an electride, count as an atom's unless the density has a maximum there."], "structure": {"cell": {"a": 6.697, "b": 6.817, "c": 7.256, "alpha": 83.91, "beta": 83.22, "gamma": 64.74}, "sites": [["Cs", "2i", 0.3382, 0.2895, 0.6528], ["Ag", "1a", 0, 0, 0], ["Se", "2i", 0.1024, 0.1269, 0.2848], ["Se", "2i", 0.2388, 0.3781, 0.1405], ["Se", "2i", 0.3788, 0.7512, 0.8119]], "relaxed_in": "r²SCAN+rVV10", "starting_structure": "a calculated one from the Alexandria database"}, "values": {"mean_charges_e": {"Cs": 0.8, "Ag": 0.34, "Se": -0.32}, "charges_of_unlike_sites_e": {"Se1": -0.4, "Se2": -0.16, "Se3": -0.41}, "mean_basin_volumes_Å3": {"Cs": 37.7, "Ag": 24.1, "Se": 32.7}}, "ground_state": {"method": "r²SCAN+rVV10", "program": "our DFT code", "energy_above_hull_meV_per_atom": 41, "magnetic_order": "none"}, "run_times": {"this_property": ["Our DFT code, r²SCAN+rVV10 single point with Bader charges (9 atoms, 336 k-points): 40 s on 16 vCPUs (Intel Xeon)."]}}